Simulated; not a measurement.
{"formula": "BaPd2As2", "space_group": "P4/mmm", "property": "Seebeck coefficient against doping and temperature", "of": {"carriers": "electrons"}, "method": {"name": "Boltzmann equation at a constant relaxation time, on HSE06's bands with spin–orbit coupling, as our own script fitted them to its levels and r²SCAN's", "program": "The DFT code and BoltzTraP2 26.3.1", "known_error": "In our tests on five undoped semimetals at 300 K, it had the wrong sign in two, and missed the measured coefficients by 8 to 79 μV/K, while it gave another, Fe₂VAl, a false gap of about 1 eV. In later tests with the DFT code on ScAs and WSi₂, whose bands overlap by over 1 eV, it had the right signs, and missed their small coefficients by up to 7 μV/K. Our only test on a doped crystal whose bands overlap by over 0.1 eV in r²SCAN was Cu₃SbSe₄, which is really a semiconductor, and there it missed measured coefficients by up to 370 μV/K."}, "notes": ["Each mass is that of one parabolic band with as many electrons and the same conductivity or Seebeck coefficient. Those are of the electrons alone, and count the undoped crystal's own among them. The Seebeck mass is null where no such band was found.", "The values without an axis are for grains of all orientations side by side.", "While one sign of carrier conducts, the coefficient depends on how the relaxation time changes with energy, and not on its length. The second set of values has scattering in proportion to the density of states, which in doped crystals missed measurements by more, nearly always falling short, and sometimes had the wrong sign. Among undoped semimetals it had the measured sign in CoSi, NbP, NbAs, TaAs and ScAs, but on r²SCAN's bands not in Fe₂VAl.", "Doping only moves the Fermi level in the static crystal's bands, which is crude at 10²¹ per cm³. Phonon drag and polarons are left out, and whether the crystal can be so doped or so heated isn't calculated."], "caution": "Some of these results are doubtful; see the notes after them.", "values": {"seebeck_coefficient_microvolt_per_K": null}, "structure": {"cell": {"a": 4.376, "c": 5.822}, "sites": [["Ba", "1a", 0, 0, 0], ["Pd", "2e", 0, 0.5, 0.5], ["As", "2h", 0.5, 0.5, 0.2729]], "relaxed_in": "r²SCAN", "starting_structure": "a calculated one from the Materials Project"}, "ground_state": {"method": "r²SCAN", "program": "dft", "energy_above_hull_meV_per_atom": 0, "magnetic_order": "none"}, "notes_on_the_results": {"notes": ["The fit to HSE06's levels misses by more than our check allows. So the figures are only a guide, and aren't counted as this crystal's values.", "The bands are r²SCAN's, corrected by a fit to HSE06's own levels at 89 k-points. Near the edges the fit misses a point that is left out of it by about 34 meV, on average.", "The bands have an overlap of 2.70 eV, against an overlap of 2.02 eV in r²SCAN with spin–orbit coupling. A narrow gap or an overlap can change much with the method, and these results with it. HSE06 was made self-consistent on a thin k-mesh, which can widen a narrow gap by about 0.05 eV.", "Within 0.3 eV of their bottom, the conduction bands have minima at a point near k = (0.5, 0.3, 0.5) (4 valleys) and at a point near k = (0.36, 0.36, 0.5) (4 valleys, 0.02 eV higher). Here k is in the reciprocal axes of the conventional cell. Near the conduction band's bottom the fit misses one of HSE06's own levels by 42 meV, so a valley there may be only the fit's, and the electrons' masses and coefficients may be well off. Valleys with a barrier of under 15 meV between them count as one.", "BoltzTraP2 interpolated the bands from 784 k-points that symmetry leaves distinct, and misses further points in and around the overlap by about 8 meV.", "If the real crystal has a gap, even HSE06 may leave it too narrow or closed, since the structure was relaxed without one, which can move the bonds that set it.", "The undoped crystal's own electrons and holes change the coefficient by 10 μV/K or more up to 10²¹ per cm³ at 300 K, up to 10²¹ at 600 K and up to 10²¹ at 900 K, and the second set's often at heavier doping and lower temperature too. Those values, of which some even have their sign reversed, hang on the overlap, and on giving electrons and holes the same relaxation time.", "The undoped values hang on the overlap, and the coefficient above all on the assumption that electrons and holes have the same relaxation time.", "The highest power factor is sought among the dopings of 10¹⁷ to 10²¹ per cm³ that give the coefficient the carriers' own sign, and leave the Fermi level within 0.5 eV of the overlap. At 300, 600 and 900 K it is still rising at one of those limits. At 300, 600 and 900 K its coefficient is under 100 μV/K in size, so the carriers' own conduction of heat would leave a poor thermoelectric."]}, "run_times": {"this_property": ["r²SCAN+SOC single point with band energies, 10 runs (5 atoms, 490 k-points): from 12 s (bands at 48 k-points) to 43 s (bands at 131 k-points) on 16 vCPUs, summing to 3.6 min.", "r²SCAN+SOC single point with band energies (5 atoms, 490 k-points, bands at 4 k-points): 21 s on 4 vCPUs (AMD EPYC).", "Gaussian-process model of a hybrid's correction to the bands, 5 runs: 1 to 2 s each on 4 vCPUs (AMD EPYC), summing to 7 s.", "HSE06+SOC single point with band energies, 4 runs (5 atoms, 48 k-points, light settings): from 4.3 min to 5.8 min (both of those: bands at 18 k-points) on 16 vCPUs (AMD EPYC), summing to 20 min.", "BoltzTraP2, band interpolation and Boltzmann transport (5 atoms, 9 bands, 784 irreducible k-points): 30 s on 4 vCPUs (AMD EPYC).", "BoltzTraP2, band interpolation and search for valleys (5 atoms, 9 bands, 784 irreducible k-points): 24 s on 4 vCPUs (AMD EPYC).", "Together these used 6.5 vCPU-hours."]}}